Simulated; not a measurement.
{"property": "binding of a point defect to a dislocation", "host": "GaP", "host_structure": "zinc-blende", "dislocation": "Lomer edge dislocation", "burgers_vector": "1/2⟨110⟩, 3.86 Å long", "line": "⟨110⟩", "glide_plane": "{001}", "core": "P core", "form": "5/7 ring (rings as seen along the line)", "defect": "Be in place of Ga", "series": ["Substitutes for Ga, and its vacancy, at the Lomer edge dislocation (P core) in GaP, by defect", "Be in place of Ga at the dislocations of GaP, by dislocation"], "definition": "The defect's energy in the perfect crystal less that at its best place found at the core, each over the same cell without it, so that a positive value means attraction. The defect is defined by the atoms added and removed, and may take any shape. The main value has the Fermi level at the middle of each method's own gap, and on each side the charge that HSE06 makes stable there, among those found. The cores' own bands keep their filling.", "cell": "A periodic cell of 560 atoms, 15.4 Å long along the line, has two straight dislocations of opposite sign. Each lies 19 Å from the nearest other, and the cell was strained to cancel its mean stress, except along the line. The two cores are chemically unlike, and can carry opposite charges, which shifts each one's electrostatic potential. One dislocation takes the defect.", "method": "Plane-wave PAW DFT in our DFT code, at 0 K, with no vibrations or spin–orbit coupling. Every run has a cutoff of 330 eV (the middle of its fade, and below the program's default for many elements) and Gaussian smearing of 0.01 eV. r²SCAN relaxed the structures, at its own lattice. The values in HSE06 and a dielectric-dependent r²SCAN hybrid (10.7% exact exchange, which is 1/ε∞ in r²SCAN) are single points on those. Each supercell's energy follows our DFT code's search for lower electronic states, magnetic ones included. The reference is a perfect supercell of 576 atoms with the same length along the line. Forces are under 0.02 eV/Å, at the k-point (¼, ¼, ¼). Charged cells have Kumagai and Oba's correction, with r²SCAN's static permittivity (a mean of 11.4), and the two cells are aligned by the potential at the atoms farthest from the cores. A charge counts only where our own test finds its carriers bound to the defect, and not spread through the cell or along a core. A carrier that only a hybrid's own relaxation would trap is missed.", "search": "At the core the learned potential PET-MAD made 56 relaxations, from unlike sites and from random leaps. At each charge of the main search another learned potential relaxed 35 starts. DFT relaxed 12 structures: the lowest of those and some sites picked for their strain or bonding, and at other charges its own lowest and some with a bond opened. The perfect crystal was searched likewise, with 3 in DFT.", "known_errors": "This kind of calculation missed its small check against measurements. In Si, r²SCAN binds neutral O 44% and neutral B 90% more strongly than measured, and neutral Au 53% more weakly, though measurements average over sites. A weaker check of sites, mostly against images of nitride alloys, passed with 9 of 10: in eight cases in GaN, AlN and diamond (four from one experiment) r²SCAN puts the solute on the observed side of the core, as its size alone would, and in GaN it picks the dislocation that gathers more Al, but not the one that gathers more Mg. Binding energies in other hosts, and the charge levels, are unchecked. In 15 repeats, a cell with 1.8 times the atoms changed r²SCAN's binding by 0.025 eV (3%) on average, and by up to 0.08 eV (20%) for a charged dopant in GaAs. In 5, a longer line changed it by 0.016 eV (1%) on average. In 29 random cases, two searches from different seeds, one twice as wide and neither with exchanges of atoms, gave main values within 0.05 eV in 25. For a vacancy and an interstitial in SiC they differed by 0.6 and 0.7 eV (19 and 66%). In 6 cases the energy at some charge differed by over 0.1 eV, so the other charges and the levels are less sure. On 67 bindings in 14 semiconductors, r²SCAN in VASP differed by 0.024 eV (2%) on average, and at most by 0.18 eV (43%), for Cu in InP. That leaves out five in which VASP ended in another spin state, and those in which it gave no value. In 58 tests of r²SCAN, PBEsol and RPBE on small cells, these settings gave forces within 0.5% of those at 600 eV with the default cores.", "doubts": ["A charged defect's binding here includes the electrostatic potential of a charged line, which depends on the distance to the other core, and in a real crystal on its screening.", "Some of these results are doubtful; see the notes after them."], "charge": {"at_the_core": -1, "in_the_perfect_crystal": -1}, "binding_energy_eV": {"r²SCAN": 0.67, "HSE06": 0.71, "dielectric-dependent r²SCAN hybrid": 0.7}, "agreement": "All find attraction. They span 0.04 eV, or 6% of their mean size.", "by_charge": {"+1": {"r²SCAN at the core": "leaves holes in a band", "r²SCAN in the perfect crystal": "leaves holes in a band"}, "0": {"r²SCAN at the core": "leaves holes in a band", "r²SCAN in the perfect crystal": "leaves holes in a band"}, "−1": {"r²SCAN at the core": "4 P at 2.07–2.22 Å, 0.0 μB", "r²SCAN in the perfect crystal": "4 P at 2.21 Å, 0.0 μB", "binding_eV": {"r²SCAN": 0.67, "HSE06": 0.71}}}, "charge_levels": {"about": "Transitions between the charges that count, in eV above the perfect crystal's valence edge, so with no shallow, hydrogen-like ones. HSE06 has only the charges that r²SCAN makes stable, or nearly so, in or near its gap, at the core or in the crystal. The core's are given only within the window in which the clean core stays neutral, as judged by the clean array's bands and by opening a bond to trap two carriers.", "r²SCAN": {"crystal's_gap": 1.85, "in_the_perfect_crystal": "none found", "window": [0.34, 1.14], "at_the_core": "none found", "binding_eV_with_the_Fermi_level_at_the_window's_ends": [0.67, 0.67]}, "HSE06": {"crystal's_gap": 2.23, "in_the_perfect_crystal": "none found", "window": [0.37, 1.59], "at_the_core": "none found", "binding_eV_with_the_Fermi_level_at_the_window's_ends": [0.71, 0.71]}}, "by_place": {"about": "r²SCAN's binding at each unlike place that it relaxed, with the charge −1 there and in the perfect crystal. ", "columns": ["x from the core's middle (Å)", "y", "the clean site's volume (% over the crystal's)", "nearest atoms", "binding (eV)"], "rows": [[-1.6, 2.3, -6.3, "4 P at 2.07–2.22 Å", 0.67], [0.0, 5.1, -8.8, "4 P at 2.11–2.13 Å", 0.59], [2.4, -0.9, 7.6, "4 P at 2.19–2.53 Å", 0.37], [0.0, -3.6, 18.0, "4 P at 2.23–2.50 Å", 0.19], [9.4, 7.3, 0.0, "4 P at 2.17–2.24 Å", 0.03, "between the dislocations"]]}, "structures_in_r²SCAN": {"about": "Of the main states. Atoms are given in Å from the guest, with z along the line, and at the core y normal to {001}. The crystal's nearest neighbours are 2.36 Å apart. A Löwdin charge depends on its basis, and suits only a comparison of the two places.", "clean_core": {"period_ang": 3.86, "in_7.71_ang_of_line": {"rings_of_3_4_5_or_7_atoms": {"5": 4, "7": 4}, "atoms_without_their_four_usual_neighbours": {"P bonded to 3 Ga and 1 P": 4}}, "shortest_and_longest_bonds_ang": {"Ga–P": [2.26, 2.55], "P–P": [2.24, 2.24]}, "least_and_greatest_bond_angle_deg": [94, 128]}, "at_the_core": {"ang_from_the_core's_middle": 2.8, "side": "the extra half-plane's (compressed)", "clean_site's_Voronoi_volume_percent_over_the_crystal's": -6.3, "clean_site's_neighbours": {"P": 4}, "electron's_potential_energy_at_the_clean_site_over_the_far_atoms'_eV": -0.27, "nearest_atoms": "4 P at 2.07–2.22 Å", "ang_off_its_site": 0.04, "host_atoms_that_moved_over_0.3_bonds": 0, "Lowdin_charge_e": 1.4, "moment_added_to_the_cell_muB": 0.0, "charge_correction_eV": 0.06, "atoms": ["Be 0.00 0.00 0.00", "P 1.48 1.45 0.00", "P -1.81 1.11 0.00", "P 0.46 -1.19 1.81", "P 0.46 -1.19 -1.81", "Ga 3.22 0.03 0.00", "Ga -3.50 -0.42 0.00", "P 2.70 -1.27 -1.91", "P 2.70 -1.27 1.91", "Ga 1.60 2.75 1.88", "Ga 1.60 2.75 -1.88", "Ga -2.06 2.48 1.87", "Ga -2.06 2.47 -1.87", "Ga -0.92 -3.09 1.92", "Ga -0.92 -3.09 -1.92", "Ga -0.04 -0.01 3.80", "Ga -0.04 -0.01 -3.80", "P -3.08 -1.78 -1.92", "P -3.08 -1.78 1.92"]}, "in_the_perfect_crystal": {"nearest_atoms": "4 P at 2.21 Å", "ang_off_its_site": 0.0, "host_atoms_that_moved_over_0.3_bonds": 0, "Lowdin_charge_e": 1.38, "moment_added_to_the_cell_muB": 0.0, "charge_correction_eV": 0.06, "atoms": ["Be 0.00 0.00 0.00", "P 0.00 2.21 0.00", "P -2.09 -0.74 0.00", "P 1.04 -0.74 -1.81", "P 1.04 -0.74 1.81", "Ga -2.21 -3.08 0.00", "Ga -3.29 -0.01 -1.88", "Ga -1.08 3.11 -1.88", "Ga 1.11 -3.08 -1.91", "Ga -3.29 -0.01 1.88", "Ga -1.08 3.11 1.88", "Ga 1.11 -3.08 1.92", "Ga 2.17 3.11 0.00", "Ga 3.28 -0.01 -1.91", "Ga 3.28 -0.01 1.92", "Ga 0.02 -0.01 -3.80", "Ga 0.02 -0.01 3.80"]}}, "notes_on_the_results": {"doubts": ["So whatever happens over about 5 Å from a core may owe more to the cell than to a lone dislocation."]}, "run_times": ["r²SCAN relaxation of the host alone in the dipole's cell, with a search for lower electronic states, in our DFT code (560 atoms): 37 s on one H200.", "a search of a defect's sites and shapes, with the learned potential PET-MAD, 2 runs (560 to 576 atoms): 139 to 149 s each on 16 vCPUs (AMD EPYC, Intel Xeon).", "r²SCAN relaxation of the defect in the dipole's cell, with a search for lower electronic states, in our DFT code, 12 runs (560 atoms): 41 to 109 s each on one H100.", "relaxations with a learned potential, and not DFT, 6 runs (560 to 576 atoms): 5 to 6 s each on one shared H100.", "HSE06 single point of the defect in the dipole's cell, with a search for lower electronic states, in our DFT code, 2 runs (560 atoms): 89 to 92 s each on one H100.", "HSE06 single point of the host alone in the dipole's cell, with a search for lower electronic states, in our DFT code (560 atoms): 84 s on one H200.", "r²SCAN relaxation of carriers that the clean core traps, in the dipole's cell, with a search for lower electronic states, in our DFT code, 2 runs (560 atoms): 68 to 69 s each on one H200.", "dielectric-dependent r²SCAN hybrid single point of the defect in the dipole's cell, with a search for lower electronic states, in our DFT code (560 atoms): 110 s on one H100.", "dielectric-dependent r²SCAN hybrid single point of the host alone in the dipole's cell, with a search for lower electronic states, in our DFT code (560 atoms): 104 s on one H200.", "r²SCAN relaxation of the host alone in the perfect supercell, with a search for lower electronic states, in our DFT code (576 atoms): 35 s on one H200.", "r²SCAN relaxation of the defect in the perfect supercell, with a search for lower electronic states, in our DFT code, 2 runs (576 atoms): 37 to 80 s each on one H200.", "r²SCAN relaxation of the defect in the perfect supercell, with a search for lower electronic states, in our DFT code (576 atoms): 52 s on one H100.", "HSE06 single point of the defect in the perfect supercell, with a search for lower electronic states, in our DFT code (576 atoms): 88 s on one H200.", "HSE06 single point of the host alone in the perfect supercell, with a search for lower electronic states, in our DFT code (576 atoms): 79 s on one H200.", "dielectric-dependent r²SCAN hybrid single point of the defect in the perfect supercell, with a search for lower electronic states, in our DFT code (576 atoms): 120 s on one H200.", "dielectric-dependent r²SCAN hybrid single point of the host alone in the perfect supercell, with a search for lower electronic states, in our DFT code (576 atoms): 112 s on one H200."]}